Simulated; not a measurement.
{"material": "amorphous Ge₄₅Sb₂₅Te₃₀", "nominal_atomic_percent": {"Ge": 45.0, "Sb": 25.0, "Te": 30.0}, "how_its_cells_were_made": "A learned potential (a NEP) cooled 6 melts of about 100 atoms (starting temperature 1200 K) at 0.7 K/ps, under 0.3 GPa, and another, PET-MAD, annealed them. VASP, in r²SCAN+rVV10 without spin, then relaxed each glass's atoms and volume at 0 K. The melts were cooled under a load, which was chosen to bring six trial glasses near their measured densities. So fast a quench leaves more disorder than a real glass has, and the composition may really crystallise or unmix.", "cell": "Number 4 of 6. One cell's values scatter about the glass's.", "atoms_in_the_cell": {"Ge": 46, "Sb": 26, "Te": 31}, "structure": {"method": "A learned potential's quench, last relaxed in r²SCAN+rVV10 by our DFT code.", "cubic_cell_side_angstrom": 14.715, "positions_angstrom": {"Ge": [[12.91, 12.5, 3.58], [3.45, 6.21, 13.31], [12.89, 1.02, 6.73], [7.73, 6.55, 1.81], [10.76, 14.14, 0.87], [3.1, 9.96, 0.31], [11.8, 4.89, 7.37], [10.6, 10.43, 11.15], [12.75, 12.78, 1.17], [6.46, 8.23, 0.44], [8.15, 1.29, 11.21], [6.57, 2.19, 9.54], [8.15, 11.39, 1.99], [10.64, 0.48, 5.82], [9.42, 5.04, 0.43], [4.86, 9.48, 2.01], [12.42, 9.27, 9.93], [0.02, 14.07, 6.42], [13.27, 1.78, 9.04], [14.15, 9.66, 1.55], [11.51, 1.56, 0.1], [9.28, 13.47, 2.66], [12.06, 9.41, 5.62], [9.63, 14.56, 9.9], [0.09, 13.09, 14.36], [9.52, 3.51, 7.69], [9.14, 8.62, 8.56], [10.24, 12.22, 9.53], [9.14, 10.92, 7.77], [9.53, 2.76, 14.0], [9.16, 0.99, 7.72], [5.7, 5.27, 2.5], [8.46, 9.9, 3.92], [11.61, 1.07, 10.68], [1.71, 1.96, 13.1], [5.73, 7.23, 12.9], [13.75, 10.18, 3.95], [0.29, 11.57, 6.97], [10.06, 10.92, 5.52], [1.21, 3.95, 6.16], [10.74, 13.07, 4.61], [6.66, 11.17, 8.11], [1.24, 11.37, 1.09], [3.56, 6.54, 2.41], [13.48, 9.67, 7.68], [2.46, 7.62, 0.36]], "Sb": [[1.81, 8.33, 10.29], [2.28, 12.54, 3.32], [13.09, 0.7, 12.85], [7.2, 7.55, 7.04], [5.43, 3.6, 4.62], [9.91, 2.09, 3.73], [13.4, 2.95, 1.34], [7.52, 0.99, 13.77], [1.58, 4.7, 2.28], [12.11, 11.69, 12.87], [8.22, 9.17, 11.06], [6.08, 9.28, 4.91], [11.74, 10.36, 0.63], [5.72, 3.29, 0.61], [0.93, 0.9, 9.87], [11.16, 7.0, 9.3], [6.23, 12.06, 13.6], [1.51, 10.37, 4.94], [9.19, 6.51, 11.41], [8.23, 10.08, 14.33], [9.83, 7.95, 2.77], [3.04, 7.38, 4.92], [0.21, 12.83, 10.68], [4.03, 10.49, 12.58], [3.07, 3.86, 14.55], [4.2, 14.01, 9.9]], "Te": [[2.09, 0.71, 7.28], [10.9, 7.08, 5.3], [0.5, 7.65, 7.83], [2.89, 13.13, 12.36], [7.34, 4.57, 8.83], [9.75, 13.37, 13.32], [10.86, 6.64, 13.63], [5.62, 12.12, 1.81], [12.59, 12.97, 8.69], [6.56, 0.73, 7.35], [14.63, 7.22, 0.77], [0.09, 14.35, 3.82], [13.58, 4.32, 9.3], [0.43, 6.23, 4.76], [1.93, 5.67, 11.25], [13.37, 3.15, 5.26], [6.79, 4.78, 13.12], [14.3, 9.33, 11.77], [6.62, 12.57, 10.45], [4.37, 5.4, 6.48], [1.33, 0.57, 0.66], [2.61, 2.68, 4.02], [7.55, 0.53, 3.42], [10.08, 3.18, 11.37], [4.37, 2.0, 10.87], [8.72, 4.15, 5.21], [11.62, 5.0, 2.09], [5.38, 8.91, 8.69], [5.62, 11.94, 5.82], [2.01, 11.53, 8.91], [14.03, 3.43, 13.2]]}}, "density": {"method": "The volume that VASP's r²SCAN+rVV10 gave after the learned potential's quench.", "known_error": "It was about 4% under the measured density in 32 chalcogenide glasses and films.", "g_per_cm3": 5.45}, "thermal_conductivity": {"method": "Calculated by the harmonic theory of Allen and Feldman, in r²SCAN+rVV10 without spin, by our plane-wave PAW DFT code. That relaxed the cell's atoms again at its volume, to 0.003 eV/Å, and found its force constants by perturbation theory, at 300 eV and Γ. They were interpolated to 4×4×4 wavevectors. The long-ranged forces of the Born charges are left out in this cell, where the filled and empty levels at that k-point, which may be a defect's, lie within 0.5 eV, and the levels there are smeared by 0.05 eV. A mode's diffusivity sums its couplings to the others by the heat flux, and we gave that sum's delta function a Gaussian's standard deviation of 0.37 meV, which is four spacings of the lower half of the modes. The modes have Bose–Einstein statistics, and the structure is frozen at every temperature. Anharmonicity, the long free paths of sound waves, any electrons' heat and a film's interfaces are left out.", "known_error": "It usually reads low, and it failed its check on changes. For about 35 chalcogenide glasses and films at room temperature, it gave a median of about 0.75 of the measured value, and 0.6 to 1.15 for eight in ten. Most bulk selenides read about 0.7, as did Ge₂Sb₂Te₅, the best-measured film, while one laboratory's films and two Te-rich glasses mostly read high. It followed the changes among bulk Ge–Ga–Se glasses, but among like tellurides it did worse than assuming none. Other temperatures are unchecked, and many such glasses soften or crystallise below 600 K.", "at_300_k_w_per_m_k": 0.149, "along_x_y_and_z_at_300_k_w_per_m_k": [0.135, 0.153, 0.16], "by_temperature_w_per_m_k": {"100 K": 0.137, "150 K": 0.144, "200 K": 0.147, "250 K": 0.148, "300 K": 0.149, "400 K": 0.15, "500 K": 0.15, "600 K": 0.15}}, "run_times": ["r²SCAN+rVV10 relaxation, perturbation theory and Allen–Feldman sums in our DFT code (103 atoms): 2,545 s on 16 vCPUs (AMD EPYC)."]}